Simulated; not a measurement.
{"material": "ErSi on In₂AsP(001)", "family": "semiconductors under one contact", "design": {"semiconductor": "In2AsP", "face": "(001)", "contact": "ErSi"}, "name": "ErSi on In₂AsP(001)", "semiconductor": "In2AsP", "semiconductor_face": "(001)", "contact": "ErSi", "contact_structure": "CrB type", "contact_space_group": "Cmcm", "spin": "none, so any magnetic order is left out", "terminating_element": null, "segregated_element": null, "method": "Periodic cells of alternating semiconductor and contact, each with two interfaces and its own orientation of the contact, which takes the strain. The learned potential PET-MAD chose each cell's endings and arrangement. Our DFT code then relaxed all but the semiconductor's middle in r²SCAN (PAW, 480 eV). A barrier joins r²SCAN's Fermi level to the bulk's HSE06 band edges through the electrostatic potential in that middle, with spin–orbit coupling in the valence edge. It and the interface energy are means of the cell's two interfaces. The interface energy is against the bulk semiconductor and the strained contact, whose strain energy is the learned potential's, at the chemical potentials given, which are in the middle of any range that is left free, and against the pure element for any added atoms. That with no reservoir has each cell at the potentials that favour it least, of those that the two crystals allow with the difference between the two mixed elements held as given. A relaxation has settled once its forces are under 0.12 eV/Å and the next step promises under 0.03 eV, or once they are under 0.35 eV/Å and two steps have gained under 0.03 eV.", "check_against_measurements": {"summary": "The calculated electron barriers were compared with 84 published values, for cleanly laid metals and a few silicides on 16 semiconductors, and their difference between two semiconductors under one contact was 0.42 eV off (root mean square), or 0.38 eV without two partly finished cases. Diamond, SiC, GaN and ZnO were then set aside, as their barriers had been 0.6 to 1.2 eV off in separate checks of changing the contact, and on the other eleven it was 0.30 eV off, against 0.58 eV for predicting none, with barriers that were 0.16 eV too low on average, and nearly 0.4 eV on ZnS, ZnTe and CdTe. The difference between two contacts on one III–V crystal was worse than predicting none, and so was that between two nitrides or other such compounds on Si or Ge. On Ge, counting a later comparison, six of the seven contacts that were calculated under 0.35 eV measure 0.49 to 0.60. The ordered alloys, InAs, GaSb, AlSb, AlP, BP, BAs, BeTe, CdSe, the polar faces of CdS, compound contacts on any of these but Si and Ge, hole barriers, interface energies and the effect of changing the face are unchecked.", "properties": {"electron barrier": {"bar": "missed, with an error in a change of 0.42 eV, against a bar of 0.40 and 1.50 for predicting no change, once two partly finished cases are counted", "least_change_taken_as_resolved": "0.45 eV"}}, "failed": {"a barrier's change between two contacts on one III–V crystal": "an error in a change of 0.22 eV, against a bar of 0.40 and 0.17 for predicting no change", "a barrier's change between two nitrides or other such compounds on Si or Ge": "an error in a change of 0.36 eV, against a bar of 0.40 and 0.26 for predicting no change"}}, "known_limit": "Where our DFT code holds a lanthanide's 4f shell in the core, it uses pslibrary's PAW files with an added f projector. That projector was set by agreement with VASP, so a repeat in VASP isn't wholly independent.", "notes": ["arsenic's chemical potential is against its layers as r²SCAN relaxed them, which lie much further apart than in grey arsenic", "the 4f electrons of Er are held in the core, as for a trivalent atom", "every interface is clean and at 0 K; the search lets the outer 3 to 4 Å of each crystal mix, which for a reactive metal can take up most or all of the contact, as that may be only 11 Å thick", "the search is short and can miss the lowest arrangement, and the barriers have no image lowering or band bending", "the k-mesh is shifted to leave out the zone's centre, so states at a band's very edge aren't sampled; a negative barrier means that the Fermi level lies in the band, and its size is rough", "VASP supplied the band edges' small steps from the k-mesh to the true extrema, and the spin–orbit shift", "the learned potential was given Y in place of Er", "the two mixed elements' chemical potentials differ as the energies of formation of InAs and InP do, or as nearly as the contact allows", "In₂AsP is an ordered crystal, which stands for the alloy with equal parts"], "caution": "Some of these results are doubtful; see the notes after them.", "electron_barrier_eV": -0.27, "hole_barrier_eV": 1.02, "hse06_band_gap_eV": 0.75, "interface_energy_J_per_m2": -0.08, "interface_energy_with_no_reservoir_J_per_m2": 0.82, "values_are": "means over the cells", "cells_without_a_result": 0, "barrier_standard_error_eV": 0.11, "barrier_standard_error_is": "from the difference between a cell's two interfaces", "chemical_potentials_against_the_elements_eV": {"In": -0.37, "As": -0.39, "P": -0.37, "Er": -0.9, "Si": -0.9}, "cells": [{"contact_face": "(110)", "contact_strains_percent": [1.6, 0.1], "area_angstrom2": 108.3, "formula": "As30Er44In54P30Si30", "electron_barrier_eV": -0.25, "hole_barrier_eV": 1.01, "interface_energy_J_per_m2": -0.27, "k_mesh": [4, 2, 1], "largest_force_eV_per_angstrom": 0.024, "relaxation_settled": true, "thickest_mixed_layer_angstrom": 2.1, "contact_atoms": 74, "contact_atoms_over_3.6_angstrom_from_the_semiconductors": 50, "structure_from_the_learned_potential": {"lattice_angstrom": [[8.495, 4.248, 0.0], [-8.495, 8.496, 0.0], [-4.428, 3.516, 43.482]], "species": ["Si", "Si", "Si", "Si", "Si", "Si", "Si", "Si", "Si", "Si", "Er", "Er", "Er", "Er", "Er", "Er", "Er", "Er", "Er", "Er", "P", "P", "P", "P", "P", "P", "Er", "Er", "In", "In", "In", "In", "In", "In", "As", "As", "As", "As", "As", "As", "In", "In", "In", "In", "In", "In", "P", "P", "P", "P", "P", "P", "In", "In", "In", "In", "In", "In", "As", "As", "As", "As", "As", "As", "In", "In", "In", "In", "In", "In", "P", "P", "P", "P", "P", "P", "In", "In", "In", "In", "In", "In", "As", "As", "As", "As", "As", "As", "In", "In", "In", "In", "In", "In", "P", "P", "P", "P", "P", "P", "In", "In", "In", "In", "In", "In", "As", "As", "As", "As", "As", "As", "In", "In", "In", "In", "In", "In", "P", "P", "P", "P", "P", "P", "In", "In", "In", "In", "Er", "Er", "In", "In", "As", "As", "As", "As", "As", "As", "Er", "Er", "Er", "Er", "Er", "Er", "Er", "Er", "Er", "Er", "Si", "Si", "Si", "Si", "Si", "Si", "Si", "Si", "Si", "Si", "Er", "Er", "Er", "Er", "Er", "Er", "Er", "Er", "Er", "Er", "Si", "Si", "Si", "Si", "Si", "Si", "Si", "Si", "Si", "Si", "Er", "Er", "Er", "Er", "Er", "Er", "Er", "Er", "Er", "Er"], "cartesian_positions_angstrom": [[-3.434, 3.496, -18.001], [-1.77, 6.916, -17.972], [3.377, 4.298, -17.952], [-0.044, 10.281, -17.93], [1.688, 0.944, -17.904], [2.913, 6.63, -17.294], [-3.872, 5.851, -17.283], [8.035, 4.13, -17.232], [1.27, 3.29, -17.23], [-2.186, 9.232, -17.172], [-1.198, 4.592, -16.384], [5.545, 5.367, -16.336], [0.394, 7.839, -16.318], [-6.341, 7.065, -16.269], [3.854, 1.98, -16.162], [3.857, 8.298, -15.122], [0.476, 1.549, -14.948], [-1.204, 10.988, -14.922], [-2.951, 7.318, -14.875], [2.241, 4.982, -14.827], [-2.035, 2.932, -14.583], [1.123, 9.547, -14.426], [4.789, 3.736, -14.218], [-5.351, 8.665, -14.207], [-0.432, 6.127, -14.152], [3.073, 6.822, -12.996], [5.517, 5.929, -12.522], [-6.345, 6.732, -12.475], [0.117, 3.629, -12.476], [0.587, 7.808, -12.464], [-0.159, 0.236, -12.163], [-3.962, 4.852, -12.143], [-4.204, 9.024, -11.761], [4.143, 3.222, -11.69], [-1.832, 8.343, -10.788], [-1.92, 4.088, -10.67], [2.28, 8.72, -10.503], [2.034, 4.352, -10.607], [6.358, 4.149, -10.388], [-6.519, 8.616, -10.381], [2.143, 6.459, -8.982], [-6.401, 6.466, -8.839], [-2.083, 10.378, -8.982], [-2.124, 2.104, -8.899], [-2.102, 6.328, -9.05], [2.096, 2.343, -8.904], [4.247, 6.372, -7.501], [-4.247, 6.372, -7.501], [0.0, 10.62, -7.501], [0.0, 2.124, -7.501], [0.0, 6.372, -7.501], [4.247, 2.124, -7.501], [-4.247, 4.248, -6.048], [-4.247, 8.496, -6.048], [0.0, 0.0, -6.048], [0.0, 4.248, -6.048], [0.0, 8.496, -6.048], [4.247, 4.248, -6.048], [2.124, 8.496, -4.501], [-6.371, 8.496, -4.501], [6.371, 4.248, -4.501], [-2.124, 4.248, -4.501], [-2.124, 8.496, -4.501], [2.124, 4.248, -4.501], [2.124, 6.372, -2.952], [-6.371, 6.372, -2.952], [-2.124, 10.62, -2.952], [-2.124, 2.124, -2.952], [-2.124, 6.372, -2.952], [2.124, 2.124, -2.952], [4.247, 6.372, -1.5], [-4.247, 6.372, -1.5], [0.0, 10.62, -1.5], [0.0, 2.124, -1.5], [0.0, 6.372, -1.5], [4.247, 2.124, -1.5], [-4.247, 4.248, -0.047], [-4.247, 8.496, -0.047], [0.0, 0.0, -0.047], [0.0, 4.248, -0.047], [0.0, 8.496, -0.047], [4.247, 4.248, -0.047], [2.124, 8.496, 1.5], [-6.371, 8.496, 1.5], [6.371, 4.248, 1.5], [-2.124, 4.248, 1.5], [-2.124, 8.496, 1.5], [2.124, 4.248, 1.5], [2.124, 6.372, 3.048], [-6.371, 6.372, 3.048], [-2.124, 10.62, 3.048], [-2.124, 2.124, 3.048], [-2.124, 6.372, 3.048], [2.124, 2.124, 3.048], [4.247, 6.372, 4.501], [-4.247, 6.372, 4.501], [0.0, 10.62, 4.501], [0.0, 2.124, 4.501], [0.0, 6.372, 4.501], [4.247, 2.124, 4.501], [-4.247, 4.248, 5.954], [-4.247, 8.496, 5.954], [0.0, 0.0, 5.954], [0.0, 4.248, 5.954], [0.0, 8.496, 5.954], [4.247, 4.248, 5.954], [2.124, 8.496, 7.501], [-6.371, 8.496, 7.501], [6.371, 4.248, 7.501], [-2.124, 4.248, 7.501], [-2.124, 8.496, 7.501], [2.124, 4.248, 7.501], [2.065, 6.362, 9.052], [-6.236, 6.377, 9.067], [-2.105, 10.605, 8.996], [-2.223, 2.139, 8.994], [-2.088, 6.359, 9.17], [2.137, 2.128, 8.959], [-0.014, 2.451, 10.313], [-4.268, 10.372, 10.38], [0.056, 10.663, 10.387], [4.191, 6.317, 10.515], [-4.205, 6.476, 10.73], [0.031, 6.201, 10.801], [-0.163, 0.293, 11.418], [4.359, 3.98, 11.659], [-4.198, 8.675, 12.348], [-0.258, 3.916, 12.431], [2.51, 6.354, 12.581], [1.062, 10.669, 12.848], [-4.493, 5.296, 13.054], [-0.265, 7.448, 13.133], [6.451, 4.114, 13.128], [2.641, 3.924, 14.125], [-7.298, 8.875, 14.23], [-2.355, 6.353, 14.408], [4.438, 7.25, 14.437], [-0.741, 9.654, 14.599], [-3.223, 11.03, 15.09], [-1.494, 1.746, 15.113], [-4.876, 7.643, 15.282], [0.178, 5.102, 15.308], [1.886, 8.477, 15.379], [1.946, 2.12, 16.336], [3.593, 5.491, 16.419], [0.277, 11.473, 16.47], [-3.154, 4.652, 16.547], [-1.505, 8.0, 16.64], [6.243, 4.189, 17.413], [-0.537, 3.302, 17.47], [-3.952, 9.318, 17.479], [-5.636, 5.911, 17.555], [1.153, 6.729, 17.565], [4.087, 3.148, 18.103], [5.796, 6.513, 18.138], [-6.089, 8.281, 18.149], [0.71, 9.104, 18.215], [-0.976, 5.641, 18.213], [-1.8, 10.352, 19.292], [-0.096, 0.985, 19.271], [3.31, 7.786, 19.306], [1.608, 4.367, 19.284], [-3.495, 6.946, 19.318], [-1.714, 3.898, 20.424], [-0.013, 7.319, 20.438], [-5.101, 9.888, 20.41], [1.696, 10.741, 20.43], [5.082, 4.765, 20.395], [-4.189, 5.162, 21.56], [-2.494, 8.57, 21.556], [0.899, 2.615, 21.542], [-0.798, 11.966, 21.543], [2.607, 6.011, 21.552], [2.142, 8.37, 22.161], [-4.654, 7.527, 22.149], [-1.264, 1.571, 22.155], [-2.962, 10.929, 22.147], [0.442, 4.969, 22.16], [-0.348, 9.603, 23.283], [-7.141, 8.774, 23.269], [4.755, 7.065, 23.304], [3.049, 3.675, 23.286], [-2.045, 6.209, 23.291], [-0.261, 3.217, 24.421], [1.441, 6.586, 24.434], [-3.66, 9.145, 24.388], [-5.336, 5.753, 24.409], [6.526, 4.045, 24.417]]}, "structure_relaxed_in_r2scan": {"lattice_angstrom": [[8.495, 4.248, 0.0], [-8.495, 8.496, 0.0], [-4.463, 3.506, 43.178]], "species": ["Si", "Si", "Si", "Si", "Si", "Si", "Si", "Si", "Si", "Si", "Er", "Er", "Er", "Er", "Er", "Er", "Er", "Er", "Er", "Er", "P", "P", "P", "P", "P", "P", "Er", "Er", "In", "In", "In", "In", "In", "In", "As", "As", "As", "As", "As", "As", "In", "In", "In", "In", "In", "In", "P", "P", "P", "P", "P", "P", "In", "In", "In", "In", "In", "In", "As", "As", "As", "As", "As", "As", "In", "In", "In", "In", "In", "In", "P", "P", "P", "P", "P", "P", "In", "In", "In", "In", "In", "In", "As", "As", "As", "As", "As", "As", "In", "In", "In", "In", "In", "In", "P", "P", "P", "P", "P", "P", "In", "In", "In", "In", "In", "In", "As", "As", "As", "As", "As", "As", "In", "In", "In", "In", "In", "In", "P", "P", "P", "P", "P", "P", "In", "In", "In", "In", "Er", "Er", "In", "In", "As", "As", "As", "As", "As", "As", "Er", "Er", "Er", "Er", "Er", "Er", "Er", "Er", "Er", "Er", "Si", "Si", "Si", "Si", "Si", "Si", "Si", "Si", "Si", "Si", "Er", "Er", "Er", "Er", "Er", "Er", "Er", "Er", "Er", "Er", "Si", "Si", "Si", "Si", "Si", "Si", "Si", "Si", "Si", "Si", "Er", "Er", "Er", "Er", "Er", "Er", "Er", "Er", "Er", "Er"], "cartesian_positions_angstrom": [[-3.399, 3.495, -17.922], [-1.736, 6.923, -17.901], [3.413, 4.306, -17.871], [-0.018, 10.293, -17.854], [1.728, 0.944, -17.834], [2.915, 6.652, -17.236], [-3.874, 5.854, -17.233], [8.048, 4.162, -17.181], [1.277, 3.301, -17.165], [-2.195, 9.254, -17.131], [-1.176, 4.602, -16.316], [5.566, 5.39, -16.284], [0.4, 7.872, -16.28], [-6.326, 7.076, -16.224], [3.864, 1.987, -16.128], [3.877, 8.297, -15.122], [0.502, 1.558, -14.946], [-1.193, 10.995, -14.945], [-2.934, 7.347, -14.951], [2.243, 5.002, -14.86], [-2.047, 2.961, -14.53], [1.137, 9.582, -14.422], [4.781, 3.735, -14.218], [-5.322, 8.653, -14.18], [-0.485, 6.244, -14.197], [3.086, 6.814, -13.008], [5.507, 5.89, -12.55], [-6.35, 6.719, -12.474], [0.098, 3.566, -12.575], [0.634, 7.8, -12.494], [-0.159, 0.234, -12.212], [-3.989, 4.805, -12.154], [-4.235, 9.025, -11.75], [4.134, 3.228, -11.692], [-1.838, 8.349, -10.787], [-1.91, 4.093, -10.701], [2.246, 8.705, -10.484], [2.0, 4.333, -10.617], [6.374, 4.149, -10.409], [-6.543, 8.595, -10.381], [2.148, 6.426, -9.0], [-6.4, 6.462, -8.849], [-2.076, 10.386, -9.006], [-2.132, 2.11, -8.94], [-2.1, 6.315, -9.071], [2.09, 2.327, -8.92], [4.247, 6.372, -7.501], [-4.247, 6.372, -7.501], [0.0, 10.62, -7.501], [0.0, 2.124, -7.501], [0.0, 6.372, -7.501], [4.247, 2.124, -7.501], [-4.247, 4.248, -6.048], [-4.247, 8.496, -6.048], [0.0, 0.0, -6.048], [0.0, 4.248, -6.048], [0.0, 8.496, -6.048], [4.247, 4.248, -6.048], [2.124, 8.496, -4.501], [-6.371, 8.496, -4.501], [6.371, 4.248, -4.501], [-2.124, 4.248, -4.501], [-2.124, 8.496, -4.501], [2.124, 4.248, -4.501], [2.124, 6.372, -2.952], [-6.371, 6.372, -2.952], [-2.124, 10.62, -2.952], [-2.124, 2.124, -2.952], [-2.124, 6.372, -2.952], [2.124, 2.124, -2.952], [4.247, 6.372, -1.5], [-4.247, 6.372, -1.5], [0.0, 10.62, -1.5], [0.0, 2.124, -1.5], [0.0, 6.372, -1.5], [4.247, 2.124, -1.5], [-4.247, 4.248, -0.047], [-4.247, 8.496, -0.047], [0.0, 0.0, -0.047], [0.0, 4.248, -0.047], [0.0, 8.496, -0.047], [4.247, 4.248, -0.047], [2.124, 8.496, 1.5], [-6.371, 8.496, 1.5], [6.371, 4.248, 1.5], [-2.124, 4.248, 1.5], [-2.124, 8.496, 1.5], [2.124, 4.248, 1.5], [2.124, 6.372, 3.048], [-6.371, 6.372, 3.048], [-2.124, 10.62, 3.048], [-2.124, 2.124, 3.048], [-2.124, 6.372, 3.048], [2.124, 2.124, 3.048], [4.247, 6.372, 4.501], [-4.247, 6.372, 4.501], [0.0, 10.62, 4.501], [0.0, 2.124, 4.501], [0.0, 6.372, 4.501], [4.247, 2.124, 4.501], [-4.247, 4.248, 5.954], [-4.247, 8.496, 5.954], [0.0, 0.0, 5.954], [0.0, 4.248, 5.954], [0.0, 8.496, 5.954], [4.247, 4.248, 5.954], [2.124, 8.496, 7.501], [-6.371, 8.496, 7.501], [6.371, 4.248, 7.501], [-2.124, 4.248, 7.501], [-2.124, 8.496, 7.501], [2.124, 4.248, 7.501], [2.073, 6.362, 9.085], [-6.22, 6.376, 9.098], [-2.097, 10.609, 9.032], [-2.224, 2.137, 9.025], [-2.062, 6.357, 9.206], [2.145, 2.125, 8.98], [-0.01, 2.437, 10.344], [-4.267, 10.385, 10.423], [0.071, 10.658, 10.424], [4.195, 6.34, 10.561], [-4.178, 6.483, 10.736], [0.08, 6.2, 10.82], [-0.172, 0.296, 11.484], [4.316, 3.981, 11.736], [-4.207, 8.652, 12.399], [-0.244, 3.922, 12.475], [2.528, 6.363, 12.619], [0.998, 10.68, 12.906], [-4.593, 5.292, 13.06], [-0.219, 7.456, 13.201], [6.436, 4.126, 13.172], [2.617, 3.943, 14.168], [-7.267, 8.854, 14.291], [-2.359, 6.351, 14.444], [4.447, 7.253, 14.444], [-0.753, 9.67, 14.639], [-3.241, 11.046, 15.138], [-1.512, 1.734, 15.158], [-4.866, 7.654, 15.306], [0.145, 5.111, 15.332], [1.87, 8.47, 15.393], [1.933, 2.125, 16.357], [3.584, 5.503, 16.419], [0.265, 11.478, 16.49], [-3.179, 4.657, 16.535], [-1.51, 7.996, 16.625], [6.234, 4.198, 17.403], [-0.545, 3.306, 17.445], [-3.954, 9.318, 17.463], [-5.644, 5.911, 17.518], [1.156, 6.72, 17.528], [4.06, 3.165, 18.073], [5.766, 6.535, 18.112], [-6.117, 8.289, 18.122], [0.68, 9.114, 18.173], [-1.008, 5.65, 18.18], [-1.817, 10.36, 19.215], [-0.116, 1.0, 19.197], [3.29, 7.79, 19.232], [1.586, 4.374, 19.204], [-3.508, 6.955, 19.24], [-1.724, 3.897, 20.345], [-0.014, 7.322, 20.351], [-5.11, 9.888, 20.32], [1.688, 10.733, 20.341], [5.076, 4.765, 20.309], [-4.189, 5.164, 21.43], [-2.493, 8.568, 21.416], [0.893, 2.614, 21.409], [-0.798, 11.959, 21.409], [2.604, 6.01, 21.416], [2.117, 8.381, 22.039], [-4.685, 7.535, 22.024], [-1.293, 1.573, 22.036], [-2.988, 10.934, 22.021], [0.412, 4.98, 22.038], [-0.37, 9.607, 23.105], [-7.162, 8.775, 23.094], [4.732, 7.07, 23.133], [3.029, 3.688, 23.11], [-2.062, 6.22, 23.124], [-0.274, 3.218, 24.227], [1.427, 6.594, 24.243], [-3.673, 9.143, 24.204], [-5.348, 5.754, 24.227], [6.513, 4.042, 24.231]]}}, {"contact_face": "(021)", "contact_strains_percent": [0.7, -1.0], "area_angstrom2": 108.3, "formula": "As30Er42In55P30Si32", "electron_barrier_eV": -0.34, "hole_barrier_eV": 1.09, "interface_energy_J_per_m2": -0.11, "rough_electron_barriers_at_the_semiconductors_upper_and_lower_faces_from_the_field_in_its_middle_eV": [-0.66, -0.02], "k_mesh": [4, 2, 1], "largest_force_eV_per_angstrom": 0.042, "relaxation_settled": true, "thickest_mixed_layer_angstrom": 1.9, "contact_atoms": 74, "contact_atoms_over_3.6_angstrom_from_the_semiconductors": 49, "structure_from_the_learned_potential": {"lattice_angstrom": [[8.495, 0.0, 0.0], [0.0, 12.744, 0.0], [-0.021, 5.256, 43.713]], "species": ["Er", "Er", "Er", "Er", "Si", "Si", "Si", "Si", "Si", "Si", "Si", "Si", "Er", "Er", "Er", "Er", "Er", "Er", "Er", "Er", "P", "P", "P", "P", "P", "P", "Er", "In", "In", "In", "In", "In", "In", "As", "As", "As", "As", "As", "As", "In", "In", "In", "In", "In", "In", "P", "P", "P", "P", "P", "P", "In", "In", "In", "In", "In", "In", "As", "As", "As", "As", "As", "As", "In", "In", "In", "In", "In", "In", "P", "P", "P", "P", "P", "P", "In", "In", "In", "In", "In", "In", "As", "As", "As", "As", "As", "As", "In", "In", "In", "In", "In", "In", "P", "P", "P", "P", "P", "P", "In", "In", "In", "In", "In", "In", "As", "As", "As", "As", "As", "As", "In", "In", "In", "In", "In", "In", "P", "P", "P", "P", "P", "P", "In", "In", "In", "In", "In", "In", "Er", "As", "As", "As", "As", "In", "As", "As", "Er", "Er", "Er", "Er", "Er", "Er", "Er", "Er", "Si", "Si", "Si", "Si", "Si", "Si", "Si", "Si", "Er", "Er", "Er", "Er", "Er", "Er", "Er", "Er", "Si", "Si", "Si", "Si", "Si", "Si", "Si", "Si", "Er", "Er", "Er", "Er", "Er", "Er", "Er", "Er", "Si", "Si", "Si", "Si", "Si", "Si", "Si", "Si", "Er", "Er", "Er", "Er"], "cartesian_positions_angstrom": [[4.259, 5.876, -18.617], [8.498, 5.876, -18.618], [6.378, 12.257, -18.542], [2.131, 12.255, -18.524], [4.258, 1.158, -17.451], [8.494, 1.157, -17.451], [2.131, 7.524, -17.432], [6.378, 7.509, -17.404], [6.382, 9.938, -16.83], [2.133, 9.921, -16.817], [8.489, 3.495, -16.817], [4.268, 3.496, -16.816], [2.128, 5.154, -15.716], [6.38, 5.18, -15.582], [2.13, 1.758, -15.445], [6.375, 1.756, -15.442], [8.487, 8.111, -15.362], [4.271, 8.11, -15.352], [4.238, 11.577, -15.312], [0.021, 11.577, -15.31], [6.377, 9.849, -14.553], [2.127, 9.779, -14.527], [4.218, 5.788, -13.895], [0.039, 5.802, -13.888], [0.004, 1.389, -13.695], [4.251, 1.38, -13.694], [2.136, 6.674, -12.413], [4.314, 3.675, -12.31], [8.437, 3.685, -12.31], [4.302, 9.466, -12.102], [8.425, 9.488, -12.089], [4.281, 12.348, -11.856], [8.481, 12.368, -11.849], [2.128, 4.22, -10.738], [6.375, 4.136, -10.67], [6.368, 8.526, -10.655], [2.118, 8.657, -10.505], [2.135, 12.809, -10.431], [6.377, 12.722, -10.359], [6.37, 10.543, -8.929], [6.37, 2.144, -8.937], [6.372, 6.376, -9.076], [2.123, 10.754, -8.846], [2.123, 2.178, -8.917], [2.124, 6.426, -8.935], [8.495, 10.62, -7.501], [8.495, 2.124, -7.501], [8.495, 6.372, -7.501], [4.247, 10.62, -7.501], [4.247, 2.124, -7.501], [4.247, 6.372, -7.501], [0.0, 0.0, -6.048], [0.0, 4.248, -6.048], [0.0, 8.496, -6.048], [4.247, 0.0, -6.048], [4.247, 4.248, -6.048], [4.247, 8.496, -6.048], [6.371, 12.744, -4.501], [6.371, 4.248, -4.501], [6.371, 8.496, -4.501], [2.124, 12.744, -4.501], [2.124, 4.248, -4.501], [2.124, 8.496, -4.501], [6.371, 10.62, -2.952], [6.371, 2.124, -2.952], [6.371, 6.372, -2.952], [2.124, 10.62, -2.952], [2.124, 2.124, -2.952], [2.124, 6.372, -2.952], [8.495, 10.62, -1.5], [8.495, 2.124, -1.5], [8.495, 6.372, -1.5], [4.247, 10.62, -1.5], [4.247, 2.124, -1.5], [4.247, 6.372, -1.5], [0.0, 0.0, -0.047], [0.0, 4.248, -0.047], [0.0, 8.496, -0.047], [4.247, 0.0, -0.047], [4.247, 4.248, -0.047], [4.247, 8.496, -0.047], [6.371, 12.744, 1.5], [6.371, 4.248, 1.5], [6.371, 8.496, 1.5], [2.124, 12.744, 1.5], [2.124, 4.248, 1.5], [2.124, 8.496, 1.5], [6.371, 10.62, 3.048], [6.371, 2.124, 3.048], [6.371, 6.372, 3.048], [2.124, 10.62, 3.048], [2.124, 2.124, 3.048], [2.124, 6.372, 3.048], [8.495, 10.62, 4.501], [8.495, 2.124, 4.501], [8.495, 6.372, 4.501], [4.247, 10.62, 4.501], [4.247, 2.124, 4.501], [4.247, 6.372, 4.501], [0.0, 0.0, 5.954], [0.0, 4.248, 5.954], [0.0, 8.496, 5.954], [4.247, 0.0, 5.954], [4.247, 4.248, 5.954], [4.247, 8.496, 5.954], [6.371, 12.744, 7.501], [6.371, 4.248, 7.501], [6.371, 8.496, 7.501], [2.124, 12.744, 7.501], [2.124, 4.248, 7.501], [2.124, 8.496, 7.501], [6.363, 10.65, 9.012], [6.367, 2.097, 9.011], [6.367, 6.372, 9.09], [2.114, 10.616, 8.999], [2.117, 2.128, 9.0], [2.122, 6.372, 9.03], [4.242, 10.719, 10.435], [4.247, 2.003, 10.436], [8.483, 10.717, 10.438], [8.485, 2.009, 10.439], [4.171, 6.359, 10.715], [0.075, 6.36, 10.715], [0.696, 12.733, 11.924], [3.534, 12.733, 11.922], [4.32, 8.754, 11.963], [8.411, 8.746, 11.961], [4.311, 3.97, 11.964], [8.42, 3.976, 11.968], [2.127, 6.36, 12.897], [2.12, 9.055, 13.588], [6.368, 9.149, 13.611], [6.364, 3.561, 13.609], [2.118, 3.676, 13.618], [6.346, 6.335, 14.045], [8.466, 12.6, 14.527], [4.249, 12.597, 14.531], [2.111, 1.591, 15.527], [0.02, 8.068, 15.524], [4.201, 8.073, 15.531], [6.357, 1.592, 15.561], [0.015, 4.609, 15.604], [4.207, 4.607, 15.611], [2.112, 10.985, 15.722], [6.363, 10.988, 15.748], [2.11, 6.266, 16.768], [6.357, 6.237, 16.866], [-0.0, 12.594, 17.068], [4.227, 12.593, 17.068], [8.489, 2.272, 17.504], [4.228, 2.27, 17.505], [6.359, 8.579, 17.534], [2.11, 8.584, 17.548], [2.112, 3.913, 18.666], [6.359, 3.903, 18.668], [8.484, 10.226, 18.685], [4.235, 10.226, 18.685], [2.112, 0.415, 18.897], [6.36, 0.415, 18.894], [4.223, 6.756, 18.846], [8.492, 6.756, 18.846], [2.11, 8.415, 20.016], [6.358, 8.409, 20.007], [4.232, 2.088, 20.004], [8.483, 2.088, 20.003], [2.112, 10.776, 20.675], [6.36, 10.773, 20.67], [4.234, 4.428, 20.672], [8.483, 4.428, 20.672], [2.112, 6.063, 21.831], [6.359, 6.062, 21.831], [4.238, 12.442, 21.816], [8.482, 12.442, 21.816], [2.11, 2.584, 21.991], [6.358, 2.583, 21.991], [4.235, 8.944, 21.982], [8.481, 8.944, 21.982], [2.11, 10.6, 23.135], [6.358, 10.6, 23.133], [4.232, 4.226, 23.156], [8.482, 4.226, 23.156], [2.112, 0.225, 23.799], [6.359, 0.222, 23.804], [4.235, 6.566, 23.806], [8.481, 6.566, 23.807], [2.111, 8.243, 24.937], [6.358, 8.245, 24.936], [4.236, 1.873, 24.959], [8.483, 1.873, 24.958]]}, "structure_relaxed_in_r2scan": {"lattice_angstrom": [[8.495, 0.0, 0.0], [0.0, 12.744, 0.0], [-0.018, 5.352, 43.459]], "species": ["Er", "Er", "Er", "Er", "Si", "Si", "Si", "Si", "Si", "Si", "Si", "Si", "Er", "Er", "Er", "Er", "Er", "Er", "Er", "Er", "P", "P", "P", "P", "P", "P", "Er", "In", "In", "In", "In", "In", "In", "As", "As", "As", "As", "As", "As", "In", "In", "In", "In", "In", "In", "P", "P", "P", "P", "P", "P", "In", "In", "In", "In", "In", "In", "As", "As", "As", "As", "As", "As", "In", "In", "In", "In", "In", "In", "P", "P", "P", "P", "P", "P", "In", "In", "In", "In", "In", "In", "As", "As", "As", "As", "As", "As", "In", "In", "In", "In", "In", "In", "P", "P", "P", "P", "P", "P", "In", "In", "In", "In", "In", "In", "As", "As", "As", "As", "As", "As", "In", "In", "In", "In", "In", "In", "P", "P", "P", "P", "P", "P", "In", "In", "In", "In", "In", "In", "Er", "As", "As", "As", "As", "In", "As", "As", "Er", "Er", "Er", "Er", "Er", "Er", "Er", "Er", "Si", "Si", "Si", "Si", "Si", "Si", "Si", "Si", "Er", "Er", "Er", "Er", "Er", "Er", "Er", "Er", "Si", "Si", "Si", "Si", "Si", "Si", "Si", "Si", "Er", "Er", "Er", "Er", "Er", "Er", "Er", "Er", "Si", "Si", "Si", "Si", "Si", "Si", "Si", "Si", "Er", "Er", "Er", "Er"], "cartesian_positions_angstrom": [[4.254, 5.848, -18.524], [8.497, 5.848, -18.524], [6.375, 12.257, -18.44], [2.128, 12.259, -18.426], [4.255, 1.137, -17.366], [8.495, 1.137, -17.366], [2.128, 7.508, -17.32], [6.375, 7.491, -17.295], [6.375, 9.945, -16.764], [2.128, 9.947, -16.768], [8.486, 3.495, -16.727], [4.265, 3.495, -16.727], [2.128, 5.146, -15.693], [6.376, 5.181, -15.538], [2.128, 1.721, -15.387], [6.375, 1.718, -15.381], [8.486, 8.171, -15.286], [4.264, 8.172, -15.285], [4.244, 11.594, -15.279], [0.012, 11.594, -15.276], [6.375, 9.868, -14.477], [2.127, 9.798, -14.462], [4.189, 5.761, -13.943], [0.066, 5.764, -13.942], [0.005, 1.372, -13.661], [4.25, 1.369, -13.662], [2.129, 6.866, -12.572], [4.291, 3.702, -12.308], [8.456, 3.705, -12.308], [4.296, 9.31, -12.194], [8.451, 9.314, -12.194], [4.263, 12.2, -11.889], [8.483, 12.204, -11.888], [2.126, 4.259, -10.746], [6.373, 4.137, -10.672], [6.373, 8.549, -10.625], [2.124, 8.644, -10.467], [2.126, 12.805, -10.463], [6.372, 12.719, -10.409], [6.371, 10.563, -8.95], [6.371, 2.12, -8.965], [6.371, 6.391, -9.096], [2.124, 10.747, -8.881], [2.124, 2.183, -8.965], [2.123, 6.419, -8.974], [8.495, 10.62, -7.501], [8.495, 2.124, -7.501], [8.495, 6.372, -7.501], [4.247, 10.62, -7.501], [4.247, 2.124, -7.501], [4.247, 6.372, -7.501], [0.0, 0.0, -6.048], [0.0, 4.248, -6.048], [0.0, 8.496, -6.048], [4.247, 0.0, -6.048], [4.247, 4.248, -6.048], [4.247, 8.496, -6.048], [6.371, 12.744, -4.501], [6.371, 4.248, -4.501], [6.371, 8.496, -4.501], [2.124, 12.744, -4.501], [2.124, 4.248, -4.501], [2.124, 8.496, -4.501], [6.371, 10.62, -2.952], [6.371, 2.124, -2.952], [6.371, 6.372, -2.952], [2.124, 10.62, -2.952], [2.124, 2.124, -2.952], [2.124, 6.372, -2.952], [8.495, 10.62, -1.5], [8.495, 2.124, -1.5], [8.495, 6.372, -1.5], [4.247, 10.62, -1.5], [4.247, 2.124, -1.5], [4.247, 6.372, -1.5], [0.0, 0.0, -0.047], [0.0, 4.248, -0.047], [0.0, 8.496, -0.047], [4.247, 0.0, -0.047], [4.247, 4.248, -0.047], [4.247, 8.496, -0.047], [6.371, 12.744, 1.5], [6.371, 4.248, 1.5], [6.371, 8.496, 1.5], [2.124, 12.744, 1.5], [2.124, 4.248, 1.5], [2.124, 8.496, 1.5], [6.371, 10.62, 3.048], [6.371, 2.124, 3.048], [6.371, 6.372, 3.048], [2.124, 10.62, 3.048], [2.124, 2.124, 3.048], [2.124, 6.372, 3.048], [8.495, 10.62, 4.501], [8.495, 2.124, 4.501], [8.495, 6.372, 4.501], [4.247, 10.62, 4.501], [4.247, 2.124, 4.501], [4.247, 6.372, 4.501], [0.0, 0.0, 5.954], [0.0, 4.248, 5.954], [0.0, 8.496, 5.954], [4.247, 0.0, 5.954], [4.247, 4.248, 5.954], [4.247, 8.496, 5.954], [6.371, 12.744, 7.501], [6.371, 4.248, 7.501], [6.371, 8.496, 7.501], [2.124, 12.744, 7.501], [2.124, 4.248, 7.501], [2.124, 8.496, 7.501], [6.367, 10.643, 9.047], [6.368, 2.103, 9.043], [6.368, 6.368, 9.141], [2.119, 10.608, 9.036], [2.12, 2.137, 9.036], [2.121, 6.371, 9.065], [4.246, 10.712, 10.47], [4.249, 2.043, 10.465], [8.488, 10.712, 10.47], [8.485, 2.045, 10.467], [4.153, 6.362, 10.748], [0.087, 6.362, 10.748], [0.694, 12.762, 11.956], [3.538, 12.761, 11.955], [4.306, 8.723, 12.004], [8.42, 8.722, 12.004], [4.307, 3.998, 12.044], [8.419, 4.0, 12.047], [2.117, 6.327, 12.978], [2.115, 9.019, 13.635], [6.363, 9.136, 13.656], [6.362, 3.488, 13.682], [2.116, 3.636, 13.689], [6.356, 6.312, 14.045], [8.469, 12.528, 14.551], [4.248, 12.527, 14.552], [2.111, 1.535, 15.57], [0.014, 8.017, 15.554], [4.208, 8.019, 15.557], [6.358, 1.506, 15.576], [0.001, 4.574, 15.61], [4.222, 4.574, 15.613], [2.111, 10.978, 15.746], [6.359, 10.975, 15.77], [2.111, 6.213, 16.774], [6.359, 6.196, 16.891], [-0.001, 12.548, 17.089], [4.223, 12.547, 17.089], [8.485, 2.285, 17.446], [4.231, 2.284, 17.447], [6.358, 8.573, 17.506], [2.11, 8.568, 17.507], [2.111, 3.894, 18.626], [6.358, 3.878, 18.642], [8.484, 10.185, 18.648], [4.232, 10.184, 18.648], [2.111, 0.43, 18.867], [6.358, 0.425, 18.852], [4.22, 6.766, 18.838], [8.497, 6.767, 18.838], [2.111, 8.407, 19.989], [6.358, 8.403, 19.983], [4.233, 2.091, 19.95], [8.482, 2.091, 19.95], [2.111, 10.793, 20.576], [6.358, 10.786, 20.574], [4.233, 4.451, 20.58], [8.482, 4.451, 20.58], [2.11, 6.065, 21.751], [6.358, 6.062, 21.749], [4.235, 12.446, 21.712], [8.481, 12.446, 21.712], [2.11, 2.627, 21.89], [6.358, 2.622, 21.895], [4.235, 8.983, 21.874], [8.481, 8.983, 21.874], [2.11, 10.62, 23.041], [6.358, 10.625, 23.039], [4.232, 4.255, 23.069], [8.483, 4.255, 23.069], [2.111, 0.279, 23.656], [6.358, 0.28, 23.657], [4.236, 6.63, 23.651], [8.48, 6.63, 23.651], [2.111, 8.294, 24.79], [6.358, 8.3, 24.796], [4.232, 1.924, 24.832], [8.483, 1.924, 24.831]]}}, {"contact_face": "(021)", "contact_strains_percent": [6.1, 4.3], "area_angstrom2": 90.2, "formula": "As25Er31In45P27Si24", "electron_barrier_eV": -0.22, "hole_barrier_eV": 0.97, "interface_energy_J_per_m2": 0.13, "k_mesh": [4, 4, 1], "largest_force_eV_per_angstrom": 0.111, "relaxation_settled": true, "thickest_mixed_layer_angstrom": 2.2, "contact_atoms": 55, "contact_atoms_over_3.6_angstrom_from_the_semiconductors": 34, "structure_from_the_learned_potential": {"lattice_angstrom": [[-8.495, 4.248, 0.0], [-4.247, -8.496, 0.0], [-1.932, -2.009, 43.252]], "species": ["Er", "Er", "Er", "Er", "Er", "Er", "Si", "Si", "Si", "Si", "Si", "Si", "Er", "Er", "Er", "Er", "Er", "Er", "P", "P", "P", "P", "P", "P", "In", "In", "In", "In", "In", "As", "As", "As", "As", "As", "In", "In", "In", "In", "In", "P", "P", "P", "P", "P", "In", "In", "In", "In", "In", "As", "As", "As", "As", "As", "In", "In", "In", "In", "In", "P", "P", "P", "P", "P", "In", "In", "In", "In", "In", "As", "As", "As", "As", "As", "In", "In", "In", "In", "In", "P", "P", "P", "P", "P", "In", "In", "In", "In", "In", "As", "As", "As", "As", "As", "In", "In", "In", "In", "In", "P", "P", "P", "P", "P", "In", "In", "In", "In", "In", "Er", "As", "As", "As", "As", "As", "P", "Er", "Er", "Er", "Er", "Er", "Er", "Si", "Si", "Si", "Si", "Si", "Si", "Er", "Er", "Er", "Er", "Er", "Er", "Si", "Si", "Si", "Si", "Si", "Si", "Er", "Er", "Er", "Er", "Er", "Er", "Si", "Si", "Si", "Si", "Si", "Si"], "cartesian_positions_angstrom": [[-5.612, -0.006, -18.533], [-9.856, -1.444, -18.482], [-5.565, -7.052, -18.465], [-8.719, 2.254, -18.272], [-4.456, -3.415, -18.25], [-8.714, -4.83, -18.224], [-7.138, -2.508, -17.154], [-2.866, -1.078, -17.15], [-11.403, -3.923, -17.106], [-3.647, 1.237, -16.696], [-7.958, -0.112, -16.7], [-3.62, -5.744, -16.66], [-5.249, -1.091, -15.355], [-6.528, 2.107, -15.3], [-0.989, 0.264, -15.191], [-2.0, -3.425, -15.21], [-6.019, -4.781, -15.126], [-9.524, -2.7, -15.112], [-7.86, -0.621, -14.429], [-3.688, 1.252, -14.328], [-8.6, -5.121, -14.047], [-3.766, -6.269, -13.821], [-8.718, 2.463, -13.584], [-4.24, -2.725, -13.578], [-4.182, -0.476, -12.131], [-8.458, 0.306, -12.047], [-8.522, -3.38, -12.037], [-4.139, -8.248, -11.995], [-4.185, -4.571, -11.842], [-6.297, 0.008, -10.588], [-2.115, 0.004, -10.563], [-6.438, -4.283, -10.542], [-10.515, -0.027, -10.442], [-10.531, -4.25, -10.485], [-6.356, 2.121, -8.949], [-10.609, -2.179, -8.902], [-6.414, -6.376, -8.951], [-6.365, -2.153, -8.967], [-2.123, -2.098, -8.94], [-8.495, -6.372, -7.501], [-8.495, -2.124, -7.501], [-4.247, -6.372, -7.501], [-4.247, -2.124, -7.501], [-8.495, 2.124, -7.501], [-8.495, -4.248, -6.048], [-8.495, 0.0, -6.048], [-4.247, -4.248, -6.048], [-4.247, 0.0, -6.048], [0.0, 0.0, -6.048], [-10.618, -4.248, -4.501], [-10.618, 0.0, -4.501], [-6.371, -4.248, -4.501], [-6.371, 0.0, -4.501], [-2.124, 0.0, -4.501], [-6.371, 2.124, -2.952], [-10.618, -2.124, -2.952], [-6.371, -6.372, -2.952], [-6.371, -2.124, -2.952], [-2.124, -2.124, -2.952], [-8.495, -6.372, -1.5], [-8.495, -2.124, -1.5], [-4.247, -6.372, -1.5], [-4.247, -2.124, -1.5], [-8.495, 2.124, -1.5], [-8.495, -4.248, -0.047], [-8.495, 0.0, -0.047], [-4.247, -4.248, -0.047], [-4.247, 0.0, -0.047], [0.0, 0.0, -0.047], [-10.618, -4.248, 1.5], [-10.618, 0.0, 1.5], [-6.371, -4.248, 1.5], [-6.371, 0.0, 1.5], [-2.124, 0.0, 1.5], [-6.371, 2.124, 3.048], [-10.618, -2.124, 3.048], [-6.371, -6.372, 3.048], [-6.371, -2.124, 3.048], [-2.124, -2.124, 3.048], [-8.495, -6.372, 4.501], [-8.495, -2.124, 4.501], [-4.247, -6.372, 4.501], [-4.247, -2.124, 4.501], [-8.495, 2.124, 4.501], [-8.495, -4.248, 5.954], [-8.495, 0.0, 5.954], [-4.247, -4.248, 5.954], [-4.247, 0.0, 5.954], [0.0, 0.0, 5.954], [-10.618, -4.248, 7.501], [-10.618, 0.0, 7.501], [-6.371, -4.248, 7.501], [-6.371, 0.0, 7.501], [-2.124, 0.0, 7.501], [-6.407, 2.12, 9.06], [-10.622, -2.125, 8.979], [-6.381, -6.379, 8.984], [-6.314, -2.145, 9.052], [-2.138, -2.081, 9.1], [-8.489, -2.15, 10.387], [-4.294, -6.363, 10.501], [-8.488, 2.206, 10.607], [-4.258, -2.258, 10.631], [-4.199, 2.104, 10.611], [-8.874, -0.053, 11.812], [-11.759, -4.187, 11.872], [-4.75, -0.106, 11.928], [-8.868, -4.123, 11.99], [-3.243, -4.351, 12.018], [-6.247, -6.26, 12.677], [-6.916, -0.352, 13.529], [-3.727, -6.696, 13.937], [-3.304, 0.23, 14.087], [-7.145, -4.1, 14.407], [-2.442, -2.969, 14.781], [-6.823, 3.048, 14.921], [-5.284, -1.575, 15.461], [-9.754, -3.008, 15.47], [-0.974, -0.182, 15.586], [-8.252, 0.799, 15.73], [-8.529, -6.294, 15.857], [-4.316, -4.876, 15.893], [-6.88, -4.019, 17.124], [-2.616, -2.554, 17.129], [-6.874, 3.115, 17.175], [-7.667, -1.656, 17.505], [-3.406, -0.227, 17.624], [-11.915, -3.019, 17.656], [-10.305, -0.71, 18.686], [-6.098, -6.371, 18.705], [-6.073, 0.676, 18.705], [-4.949, -2.722, 18.915], [-9.172, -4.11, 18.929], [-0.694, -1.285, 18.971], [-3.363, -0.374, 20.054], [-11.853, -3.183, 20.069], [-7.613, -1.76, 19.997], [-4.147, 1.96, 20.624], [-4.128, -5.111, 20.625], [-8.383, 0.553, 20.619], [-2.552, -2.778, 21.743], [-6.806, 2.883, 21.745], [-6.802, -4.196, 21.722], [-9.903, -1.946, 21.966], [-5.67, -0.534, 21.967], [-5.669, -7.605, 21.978], [-4.091, 1.802, 23.079], [-4.08, -5.272, 23.076], [-8.327, 0.395, 23.079], [-9.103, -4.39, 23.645], [-4.85, -2.942, 23.643], [-9.102, 2.702, 23.664]]}, "structure_relaxed_in_r2scan": {"lattice_angstrom": [[-8.495, 4.248, 0.0], [-4.247, -8.496, 0.0], [-1.964, -1.929, 43.034]], "species": ["Er", "Er", "Er", "Er", "Er", "Er", "Si", "Si", "Si", "Si", "Si", "Si", "Er", "Er", "Er", "Er", "Er", "Er", "P", "P", "P", "P", "P", "P", "In", "In", "In", "In", "In", "As", "As", "As", "As", "As", "In", "In", "In", "In", "In", "P", "P", "P", "P", "P", "In", "In", "In", "In", "In", "As", "As", "As", "As", "As", "In", "In", "In", "In", "In", "P", "P", "P", "P", "P", "In", "In", "In", "In", "In", "As", "As", "As", "As", "As", "In", "In", "In", "In", "In", "P", "P", "P", "P", "P", "In", "In", "In", "In", "In", "As", "As", "As", "As", "As", "In", "In", "In", "In", "In", "P", "P", "P", "P", "P", "In", "In", "In", "In", "In", "Er", "As", "As", "As", "As", "As", "P", "Er", "Er", "Er", "Er", "Er", "Er", "Si", "Si", "Si", "Si", "Si", "Si", "Er", "Er", "Er", "Er", "Er", "Er", "Si", "Si", "Si", "Si", "Si", "Si", "Er", "Er", "Er", "Er", "Er", "Er", "Si", "Si", "Si", "Si", "Si", "Si"], "cartesian_positions_angstrom": [[-5.607, -0.053, -18.484], [-9.843, -1.471, -18.402], [-5.531, -7.086, -18.404], [-8.717, 2.262, -18.217], [-4.45, -3.401, -18.184], [-8.697, -4.831, -18.131], [-7.124, -2.528, -17.077], [-2.85, -1.105, -17.08], [-11.39, -3.95, -17.033], [-3.659, 1.21, -16.724], [-7.96, -0.056, -16.719], [-3.628, -5.708, -16.637], [-5.248, -1.057, -15.356], [-6.535, 2.102, -15.288], [-1.012, 0.293, -15.186], [-1.965, -3.371, -15.225], [-5.971, -4.744, -15.063], [-9.539, -2.658, -15.077], [-7.866, -0.578, -14.43], [-3.668, 1.225, -14.358], [-8.569, -5.11, -14.128], [-3.748, -6.271, -13.845], [-8.736, 2.492, -13.606], [-4.24, -2.699, -13.614], [-4.198, -0.44, -12.184], [-8.464, 0.356, -12.088], [-8.511, -3.373, -12.082], [-4.167, -8.246, -12.023], [-4.187, -4.537, -11.883], [-6.31, -0.001, -10.595], [-2.138, 0.005, -10.565], [-6.45, -4.291, -10.558], [-10.516, -0.034, -10.461], [-10.535, -4.267, -10.52], [-6.358, 2.112, -8.975], [-10.611, -2.196, -8.933], [-6.413, -6.379, -8.966], [-6.361, -2.159, -8.992], [-2.121, -2.105, -8.961], [-8.495, -6.372, -7.501], [-8.495, -2.124, -7.501], [-4.247, -6.372, -7.501], [-4.247, -2.124, -7.501], [-8.495, 2.124, -7.501], [-8.495, -4.248, -6.048], [-8.495, 0.0, -6.048], [-4.247, -4.248, -6.048], [-4.247, 0.0, -6.048], [0.0, 0.0, -6.048], [-10.618, -4.248, -4.501], [-10.618, 0.0, -4.501], [-6.371, -4.248, -4.501], [-6.371, 0.0, -4.501], [-2.124, 0.0, -4.501], [-6.371, 2.124, -2.952], [-10.618, -2.124, -2.952], [-6.371, -6.372, -2.952], [-6.371, -2.124, -2.952], [-2.124, -2.124, -2.952], [-8.495, -6.372, -1.5], [-8.495, -2.124, -1.5], [-4.247, -6.372, -1.5], [-4.247, -2.124, -1.5], [-8.495, 2.124, -1.5], [-8.495, -4.248, -0.047], [-8.495, 0.0, -0.047], [-4.247, -4.248, -0.047], [-4.247, 0.0, -0.047], [0.0, 0.0, -0.047], [-10.618, -4.248, 1.5], [-10.618, 0.0, 1.5], [-6.371, -4.248, 1.5], [-6.371, 0.0, 1.5], [-2.124, 0.0, 1.5], [-6.371, 2.124, 3.048], [-10.618, -2.124, 3.048], [-6.371, -6.372, 3.048], [-6.371, -2.124, 3.048], [-2.124, -2.124, 3.048], [-8.495, -6.372, 4.501], [-8.495, -2.124, 4.501], [-4.247, -6.372, 4.501], [-4.247, -2.124, 4.501], [-8.495, 2.124, 4.501], [-8.495, -4.248, 5.954], [-8.495, 0.0, 5.954], [-4.247, -4.248, 5.954], [-4.247, 0.0, 5.954], [0.0, 0.0, 5.954], [-10.618, -4.248, 7.501], [-10.618, 0.0, 7.501], [-6.371, -4.248, 7.501], [-6.371, 0.0, 7.501], [-2.124, 0.0, 7.501], [-6.395, 2.115, 9.093], [-10.625, -2.122, 9.009], [-6.374, -6.38, 9.007], [-6.307, -2.148, 9.078], [-2.128, -2.078, 9.134], [-8.486, -2.139, 10.406], [-4.298, -6.359, 10.514], [-8.477, 2.198, 10.634], [-4.252, -2.238, 10.649], [-4.18, 2.103, 10.631], [-8.904, -0.052, 11.866], [-11.748, -4.173, 11.877], [-4.75, -0.098, 11.979], [-8.864, -4.132, 12.014], [-3.292, -4.373, 12.085], [-6.243, -6.27, 12.724], [-6.899, -0.386, 13.553], [-3.721, -6.669, 13.963], [-3.239, 0.194, 14.115], [-7.147, -4.128, 14.459], [-2.386, -3.042, 14.848], [-6.803, 3.034, 14.913], [-5.283, -1.61, 15.461], [-9.766, -3.084, 15.502], [-0.904, -0.173, 15.619], [-8.194, 0.798, 15.746], [-8.542, -6.348, 15.885], [-4.316, -4.886, 15.934], [-6.877, -4.092, 17.124], [-2.613, -2.566, 17.176], [-6.858, 3.059, 17.185], [-7.67, -1.664, 17.475], [-3.393, -0.24, 17.594], [-11.903, -3.015, 17.619], [-10.304, -0.718, 18.662], [-6.084, -6.406, 18.692], [-6.053, 0.651, 18.693], [-4.968, -2.717, 18.886], [-9.172, -4.104, 18.917], [-0.683, -1.27, 18.964], [-3.367, -0.379, 20.028], [-11.846, -3.186, 20.038], [-7.617, -1.753, 19.973], [-4.158, 1.992, 20.55], [-4.135, -5.082, 20.553], [-8.391, 0.572, 20.551], [-2.552, -2.766, 21.673], [-6.806, 2.886, 21.664], [-6.808, -4.18, 21.659], [-9.917, -1.893, 21.895], [-5.688, -0.484, 21.897], [-5.677, -7.564, 21.893], [-4.103, 1.832, 22.996], [-4.085, -5.234, 22.985], [-8.332, 0.436, 22.985], [-9.115, -4.349, 23.53], [-4.863, -2.892, 23.517], [-9.119, 2.754, 23.535]]}}], "notes_on_the_results": {"notes": ["in cells 1, 2 and 3 the two interfaces together are rich in the semiconductor's anions, as the search could choose among a face's endings and add atoms; a real contact with fewer to draw on could have another barrier", "at electron barriers under 0.10 eV the Fermi level is inside r²SCAN's own conduction band, whose electrons may hold the barrier up", "in all of its cells the two crystals have mixed, so the interface isn't abrupt: the barrier there is that of the mixed layer found, and not of the contact's own crystal and face, and the interface energy includes the heat of that reaction, as far as this thin cell and short search let it go", "the search could add or remove atoms at the chemical potentials given, as if from a reservoir, and the interface energy includes what that gained; had the two crystals been their only source, with pure elements left over or the alloy's proportions shifted, the same cells would give 0.82 J/m², or less if those elements reacted in turn", "along (001) this ordered alloy is a stack of pure planes, and the search tried only three of each face's four endings, so which parent compound's layer meets the contact, and a surplus of up to a plane, may come from that limit or from only a slight preference"]}, "run_times": ["structure search with the learned potential PET-MAD, 5 runs (132 to 192 atoms): 537 to 1,143 s each on 16 vCPUs (AMD EPYC, Intel Xeon).", "r²SCAN relaxation in our DFT code, 2 runs (188 to 189 atoms): 211 to 353 s each on 60 vCPUs (Intel Xeon).", "r²SCAN single point in our DFT code (188 atoms): 546 s on 60 vCPUs (AMD EPYC).", "r²SCAN single point in our DFT code, 2 runs (152 to 189 atoms): 155 to 225 s each on 60 vCPUs (AMD EPYC).", "r²SCAN relaxation in our DFT code (152 atoms): 368 s on 16 vCPUs (Intel Xeon)."]}